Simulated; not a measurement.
{"formula": "MnAl2H5", "space_group": "I4mm", "property": "band gap", "method": {"name": "HSE06, without phonons or spin–orbit coupling, but for the values that name the coupling", "program": "dft", "known_error": "In our tests on eight compounds of Cr, Fe, Co or Ni without moments, HSE06's gap was always wider than the measured one, by 0.5 to 2.3 eV, about as much as it lay above plain r²SCAN's."}, "notes": ["Coordinates of k are in the reciprocal axes of the conventional cell."], "values": {"band_gap_eV": 1.18, "gap_type": "indirect", "valence_top_at": "Γ", "conduction_bottom_at": "zone-boundary point k = (0.5, 0, 0.5)", "least_direct_gap_eV": 2.36, "least_direct_gap_at": "Γ", "band_gap_with_spin_orbit_eV": 1.17}, "structure": {"cell": {"a": 4.157, "c": 6.35}, "sites": [["Mn", "2a", 0, 0, 0], ["Al", "4b", 0, 0.5, 0.2446], ["H", "2a", 0, 0, 0.241], ["H", "8c", 0.2356, 0.2356, 0.4904]], "relaxed_in": "r²SCAN", "starting_structure": "a calculated one from the Alexandria database"}, "ground_state": {"method": "r²SCAN", "program": "dft", "energy_above_hull_meV_per_atom": 72, "band_gap_eV": 0.96, "magnetic_order": "none"}, "notes_on_the_results": {"notes": ["The gap with spin–orbit coupling is HSE06's, less the 0.01 eV that the coupling takes from the gap in r²SCAN on this structure."]}, "run_times": {"this_property": ["HSE06 single point with band energies (8 atoms, 7×7×7 k-mesh, bands at 7 k-points): 15 s on 16 vCPUs (Intel Xeon).", "r²SCAN+SOC single point with band energies (8 atoms, 200 k-points, with a search for the band edges over many further k-points): 10 s on 16 vCPUs (Intel Xeon).", "Together these used 6.7 vCPU-minutes.", "Of these, the runs added for a study of the band edges with spin–orbit coupling (methods run: r²SCAN+SOC) used 2.7 vCPU-minutes.", "A calculation may also rest on runs that weren't added for it."]}}